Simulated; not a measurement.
{"formula": "Sr2NdSbO6", "space_group": "P2_1/c", "property": "Bader charges", "method": {"name": "r²SCAN, with Bader's analysis of the density", "program": "our DFT code", "known_error": "In our tests on ten compounds of lanthanides with 4f in the core, our DFT code's charge on the lanthanide was 0.03 to 0.08 e higher than VASP's, and no other element's differed by more."}, "notes": ["A Bader charge is not an oxidation state: in a salt it's usually smaller, and in an alloy it also counts how the atoms share the space.", "Our own script averages the atoms' charges, and gives any maximum of the density on a bond between two like atoms of a non-metal or metalloid to those atoms.", "The values leave out spin–orbit coupling.", "The remaining notes are on the crystal's structure and ground state.", "Nd is calculated as trivalent, with its 4f electrons held in the core, so their moment and levels are left out. Its PAW file is pslibrary's, regenerated with an added f projector that was set by agreement with VASP.", "The gap in r²SCAN is usually too narrow, but the 4f levels that are left out, above all Pr's and Tb's, can really lie inside a wide gap, and make the real one narrower still.", "The ground state's values with spin–orbit coupling are our DFT code's without it, plus the changes that VASP finds in r²SCAN, since our DFT code can't add it with our PAW files that hold 4f electrons in the core."], "caution": "The crystal's structure or ground state is in some doubt; see the notes after the results.", "structure": {"cell": {"a": 5.883, "b": 6, "c": 10.21, "beta": 124.8}, "sites": [["Sr", "4e", 0.2612, 0.0418, 0.75], ["Nd", "2a", 0, 0, 0], ["Sb", "2d", 0.5, 0, 0.5], ["O", "4e", 0.1817, 0.0314, 0.2716], ["O", "4e", 0.2735, 0.6894, 0.045], ["O", "4e", 0.3669, 0.2281, 0.0513]], "relaxed_in": "r²SCAN", "starting_structure": "a calculated one from the Open Quantum Materials Database"}, "values": {"mean_charges_e": {"Sr": 1.62, "Nd": 2.18, "Sb": 3.04, "O": -1.41}, "mean_basin_volumes_Å3": {"Sr": 16.9, "Nd": 16.1, "Sb": 8.9, "O": 14.8}}, "ground_state": {"method": "r²SCAN", "program": "our DFT code", "energy_above_hull_meV_per_atom": 0, "magnetic_order_without_4f_moments": "none"}, "notes_on_the_results": {"notes": ["The remaining notes are on the crystal's structure and ground state.", "Learned potentials relaxed some other structures of this formula and put them higher, and DFT didn't calculate them, so one may still be lower."]}, "run_times": {"this_property": ["Our DFT code, r²SCAN single point with Bader charges (20 atoms, 140 k-points): 19 s on 16 vCPUs (AMD EPYC)."]}}